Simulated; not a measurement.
{"material": "amorphous Pr₀.₆Mg₀.₄O₁.₃ on GaN", "family": "amorphous insulators on GaN and silicon carbide", "design": {"channel": "GaN", "host": "Pr", "guest": "Mg", "share": 0.4, "nitrogen": 0}, "what": "one periodic stack of amorphous Pr₀.₆Mg₀.₄O₁.₃ and GaN(0001), with two interfaces", "formula": "Ga120Mg19Pr28H18N120O70", "method": "Quenched from the melt with the learned potential PET-MAD, and partly relaxed in r²SCAN (our DFT code) with the channel's inner planes held. The barriers use this stack's line-up, HSE06 edges for the channel, and dielectric-dependent PBE0 edges for the vibrating glass. The channel is two mirrored halves, whose backs are capped with hydrogen and face each other across a gap.", "check_against_measurements": {"summary": "Barriers for holes were compared with 18 photoemission values from three groups, mostly of simple oxides on GaN. A change of insulator within one group's values was 0.63 eV off, against 1.03 eV for predicting no change, but among the metal oxides alone it was hardly better than predicting no change. Barriers for electrons failed the same check (1.6 eV off, no better than no change), and oxynitrides, the interface's own dipole and the other properties are unchecked.", "properties": {"barrier for holes": {"bar": "missed, with an error in a change of 0.63 eV, where 0.5 was allowed and predicting no change gives 1.03", "least_change_taken_as_resolved": "0.65 eV"}}, "failed": {"barrier for electrons": "an error in a change of 1.63 eV, against a bar of 0.50 and 1.60 for predicting no change"}}, "known_limit": "Against 12 measured cases on GaN and SiC, ten of this method's conduction edges were within about 0.8 eV, as often high as low. MgO's was about 3 eV too low, and that of an oxide of Al and Ti 1.5 eV too high. So a change in the barrier for electrons between insulators was no better than predicting none. Where our DFT code holds a lanthanide's 4f shell in the core, it uses pslibrary's PAW files with an added f projector. That projector was set by agreement with VASP, so a repeat in VASP isn't wholly independent.", "caveats": ["The learned potential treated Pr as La. DFT has Pr with its 4f shell in the core, so the edges leave out any 4f levels.", "By our own rule, a cell is partly crystallised if its cations' strongest Bragg peak is over half a perfect crystal's. Glassy ones have 0.15 to 0.4 of it, and some lie between.", "The hybrid's gaps of these glasses can miss those of real films by about 2 eV either way. Silica's is 9.9 eV against a measured 8.9 (Afanas'ev and Stesmans, 2000), and MgO's barriers on GaN are 2.3 eV for holes and 0.1 for electrons, against a measured 1.2 and 2.8 (Supardan and colleagues, 2019)."], "quench_ps": 13.8, "partly_crystallised": false, "strongest_bragg_peak_of_the_cations": 0.173, "barriers_ev": {"electrons": 0.943, "holes": 0.949}, "r2scan_gap_at_one_k_point_ev": 2.293, "largest_force_left_ev_angstrom": 0.688, "structure_from_learned_potential": {"lattice_angstrom": [[9.567, 5.524, 0.0], [-9.567, 5.524, 0.0], [0.0, 0.0, 48.086]], "sites_fractional": [["Ga", 0.9995, 0.5049, 0.5841], ["Ga", 0.1724, 0.8416, 0.5856], ["Ga", 0.9995, 0.0025, 0.5849], ["Ga", 0.1702, 0.3359, 0.5817], ["Ga", 0.3332, 0.6684, 0.5743], ["Ga", 0.3338, 0.1723, 0.5832], ["Ga", 0.5032, 0.5179, 0.5841], ["Ga", 0.6757, 0.8423, 0.5851], ["Ga", 0.5042, 0.0016, 0.5834], ["Ga", 0.6582, 0.3283, 0.5822], ["Ga", 0.8348, 0.6713, 0.5846], ["Ga", 0.8366, 0.1765, 0.582], ["N", 0.1669, 0.6728, 0.5705], ["N", 0.3382, 0.0054, 0.5708], ["N", 0.1653, 0.1663, 0.5698], ["N", 0.3344, 0.503, 0.5681], ["N", 0.5043, 0.8342, 0.5701], ["N", 0.4974, 0.3441, 0.5709], ["N", 0.6723, 0.6763, 0.5704], ["N", 0.8369, 0.0074, 0.5704], ["N", 0.6656, 0.1672, 0.5688], ["N", 0.8299, 0.5002, 0.5713], ["N", 0.0034, 0.8355, 0.5712], ["N", 0.0056, 0.3429, 0.5698], ["Ga", 0.1639, 0.6674, 0.5287], ["Ga", 0.3338, 0.0005, 0.5299], ["Ga", 0.1658, 0.1654, 0.5294], ["Ga", 0.3338, 0.4981, 0.5277], ["Ga", 0.5035, 0.8359, 0.5286], ["Ga", 0.4993, 0.3348, 0.5298], ["Ga", 0.6677, 0.668, 0.5298], ["Ga", 0.8345, 0.0009, 0.5297], ["Ga", 0.6667, 0.1669, 0.5288], ["Ga", 0.8325, 0.5002, 0.53], ["Ga", 0.0003, 0.8338, 0.5302], ["Ga", 0.0006, 0.3346, 0.5293], ["N", 0.0, 0.5, 0.5162], ["N", 0.1667, 0.8333, 0.5162], ["N", 0.0, 0.0, 0.5162], ["N", 0.1667, 0.3333, 0.5162], ["N", 0.3333, 0.6667, 0.5162], ["N", 0.3333, 0.1667, 0.5162], ["N", 0.5, 0.5, 0.5162], ["N", 0.6667, 0.8333, 0.5162], ["N", 0.5, 0.0, 0.5162], ["N", 0.6667, 0.3333, 0.5162], ["N", 0.8333, 0.6667, 0.5162], ["N", 0.8333, 0.1667, 0.5162], ["Ga", 0.0, 0.5, 0.4755], ["Ga", 0.1667, 0.8333, 0.4755], ["Ga", 0.0, 0.0, 0.4755], ["Ga", 0.1667, 0.3333, 0.4755], ["Ga", 0.3333, 0.6667, 0.4755], ["Ga", 0.3333, 0.1667, 0.4755], ["Ga", 0.5, 0.5, 0.4755], ["Ga", 0.6667, 0.8333, 0.4755], ["Ga", 0.5, 0.0, 0.4755], ["Ga", 0.6667, 0.3333, 0.4755], ["Ga", 0.8333, 0.6667, 0.4755], ["Ga", 0.8333, 0.1667, 0.4755], ["N", 0.1667, 0.6667, 0.4622], ["N", 0.3333, 1.0, 0.4622], ["N", 0.1667, 0.1667, 0.4622], ["N", 0.3333, 0.5, 0.4622], ["N", 0.5, 0.8333, 0.4622], ["N", 0.5, 0.3333, 0.4622], ["N", 0.6667, 0.6667, 0.4622], ["N", 0.8333, 1.0, 0.4622], ["N", 0.6667, 0.1667, 0.4622], ["N", 0.8333, 0.5, 0.4622], ["N", 0.0, 0.8333, 0.4622], ["N", 1.0, 0.3333, 0.4622], ["Ga", 0.1667, 0.6667, 0.4215], ["Ga", 0.3333, 1.0, 0.4215], ["Ga", 0.1667, 0.1667, 0.4215], ["Ga", 0.3333, 0.5, 0.4215], ["Ga", 0.5, 0.8333, 0.4215], ["Ga", 0.5, 0.3333, 0.4215], ["Ga", 0.6667, 0.6667, 0.4215], ["Ga", 0.8333, 1.0, 0.4215], ["Ga", 0.6667, 0.1667, 0.4215], ["Ga", 0.8333, 0.5, 0.4215], ["Ga", 0.0, 0.8333, 0.4215], ["Ga", 1.0, 0.3333, 0.4215], ["N", 0.0, 0.5, 0.4081], ["N", 0.1667, 0.8333, 0.4081], ["N", 0.0, 0.0, 0.4081], ["N", 0.1667, 0.3333, 0.4081], ["N", 0.3333, 0.6667, 0.4081], ["N", 0.3333, 0.1667, 0.4081], ["N", 0.5, 0.5, 0.4081], ["N", 0.6667, 0.8333, 0.4081], ["N", 0.5, 0.0, 0.4081], ["N", 0.6667, 0.3333, 0.4081], ["N", 0.8333, 0.6667, 0.4081], ["N", 0.8333, 0.1667, 0.4081], ["Ga", 0.0, 0.5, 0.3674], ["Ga", 0.1667, 0.8333, 0.3674], ["Ga", 0.0, 0.0, 0.3674], ["Ga", 0.1667, 0.3333, 0.3674], ["Ga", 0.3333, 0.6667, 0.3674], ["Ga", 0.3333, 0.1667, 0.3674], ["Ga", 0.5, 0.5, 0.3674], ["Ga", 0.6667, 0.8333, 0.3674], ["Ga", 0.5, 0.0, 0.3674], ["Ga", 0.6667, 0.3333, 0.3674], ["Ga", 0.8333, 0.6667, 0.3674], ["Ga", 0.8333, 0.1667, 0.3674], ["N", 0.1667, 0.6667, 0.3541], ["N", 0.3333, 1.0, 0.3541], ["N", 0.1667, 0.1667, 0.3541], ["N", 0.3333, 0.5, 0.3541], ["N", 0.5, 0.8333, 0.3541], ["N", 0.5, 0.3333, 0.3541], ["N", 0.6667, 0.6667, 0.3541], ["N", 0.8333, 1.0, 0.3541], ["N", 0.6667, 0.1667, 0.3541], ["N", 0.8333, 0.5, 0.3541], ["N", 0.0, 0.8333, 0.3541], ["N", 1.0, 0.3333, 0.3541], ["H", 0.3333, 1.0, 0.3329], ["H", 0.1667, 0.1667, 0.3329], ["H", 0.3333, 0.5, 0.3329], ["H", 0.5, 0.8333, 0.3329], ["H", 0.6667, 0.6667, 0.3329], ["H", 0.6667, 0.1667, 0.3329], ["H", 0.8333, 0.5, 0.3329], ["H", 0.0, 0.8333, 0.3329], ["H", 1.0, 0.3333, 0.3329], ["Ga", 0.9971, 0.4948, 0.9992], ["Ga", 0.1666, 0.8267, 0.9971], ["Ga", 0.0026, 0.9977, 0.0077], ["Ga", 0.1689, 0.3306, 0.9998], ["Ga", 0.3415, 0.6644, 0.0005], ["Ga", 0.3355, 0.165, 0.9981], ["Ga", 0.5075, 0.5023, 0.0012], ["Ga", 0.6753, 0.8361, 0.0012], ["Ga", 0.5011, 0.9942, 0.9993], ["Ga", 0.6692, 0.3292, 0.9999], ["Ga", 0.833, 0.6634, 0.9979], ["Ga", 0.8331, 0.1617, 0.9989], ["N", 0.1692, 0.6628, 0.012], ["N", 0.3319, 0.9961, 0.0116], ["N", 0.1703, 0.165, 0.0137], ["N", 0.3357, 0.4948, 0.0137], ["N", 0.5051, 0.8324, 0.014], ["N", 0.5008, 0.3303, 0.0129], ["N", 0.6719, 0.6673, 0.0141], ["N", 0.8391, 0.0032, 0.0148], ["N", 0.6683, 0.1618, 0.0132], ["N", 0.8345, 0.4987, 0.0133], ["N", 0.0016, 0.8291, 0.0122], ["N", 0.0003, 0.3284, 0.0127], ["Ga", 0.167, 0.666, 0.0531], ["Ga", 0.3331, 0.9995, 0.0529], ["Ga", 0.1694, 0.1687, 0.0548], ["Ga", 0.3338, 0.4997, 0.0541], ["Ga", 0.5004, 0.8336, 0.0541], ["Ga", 0.5002, 0.3328, 0.0537], ["Ga", 0.6675, 0.6665, 0.0542], ["Ga", 0.8323, 0.0009, 0.0553], ["Ga", 0.6668, 0.166, 0.0537], ["Ga", 0.8334, 0.4997, 0.0536], ["Ga", 0.0001, 0.83, 0.0543], ["Ga", 0.9998, 0.3328, 0.0535], ["N", 0.0, 0.5, 0.0673], ["N", 0.1667, 0.8333, 0.0673], ["N", 0.0, 0.0, 0.0673], ["N", 0.1667, 0.3333, 0.0673], ["N", 0.3333, 0.6667, 0.0673], ["N", 0.3333, 0.1667, 0.0673], ["N", 0.5, 0.5, 0.0673], ["N", 0.6667, 0.8333, 0.0673], ["N", 0.5, 0.0, 0.0673], ["N", 0.6667, 0.3333, 0.0673], ["N", 0.8333, 0.6667, 0.0673], ["N", 0.8333, 0.1667, 0.0673], ["Ga", 0.0, 0.5, 0.108], ["Ga", 0.1667, 0.8333, 0.108], ["Ga", 0.0, 0.0, 0.108], ["Ga", 0.1667, 0.3333, 0.108], ["Ga", 0.3333, 0.6667, 0.108], ["Ga", 0.3333, 0.1667, 0.108], ["Ga", 0.5, 0.5, 0.108], ["Ga", 0.6667, 0.8333, 0.108], ["Ga", 0.5, 0.0, 0.108], ["Ga", 0.6667, 0.3333, 0.108], ["Ga", 0.8333, 0.6667, 0.108], ["Ga", 0.8333, 0.1667, 0.108], ["N", 0.1667, 0.6667, 0.1213], ["N", 0.3333, 1.0, 0.1213], ["N", 0.1667, 0.1667, 0.1213], ["N", 0.3333, 0.5, 0.1213], ["N", 0.5, 0.8333, 0.1213], ["N", 0.5, 0.3333, 0.1213], ["N", 0.6667, 0.6667, 0.1213], ["N", 0.8333, 1.0, 0.1213], ["N", 0.6667, 0.1667, 0.1213], ["N", 0.8333, 0.5, 0.1213], ["N", 0.0, 0.8333, 0.1213], ["N", 1.0, 0.3333, 0.1213], ["Ga", 0.1667, 0.6667, 0.162], ["Ga", 0.3333, 1.0, 0.162], ["Ga", 0.1667, 0.1667, 0.162], ["Ga", 0.3333, 0.5, 0.162], ["Ga", 0.5, 0.8333, 0.162], ["Ga", 0.5, 0.3333, 0.162], ["Ga", 0.6667, 0.6667, 0.162], ["Ga", 0.8333, 1.0, 0.162], ["Ga", 0.6667, 0.1667, 0.162], ["Ga", 0.8333, 0.5, 0.162], ["Ga", 0.0, 0.8333, 0.162], ["Ga", 1.0, 0.3333, 0.162], ["N", 0.0, 0.5, 0.1753], ["N", 0.1667, 0.8333, 0.1753], ["N", 0.0, 0.0, 0.1753], ["N", 0.1667, 0.3333, 0.1753], ["N", 0.3333, 0.6667, 0.1753], ["N", 0.3333, 0.1667, 0.1753], ["N", 0.5, 0.5, 0.1753], ["N", 0.6667, 0.8333, 0.1753], ["N", 0.5, 0.0, 0.1753], ["N", 0.6667, 0.3333, 0.1753], ["N", 0.8333, 0.6667, 0.1753], ["N", 0.8333, 0.1667, 0.1753], ["Ga", 0.0, 0.5, 0.216], ["Ga", 0.1667, 0.8333, 0.216], ["Ga", 0.0, 0.0, 0.216], ["Ga", 0.1667, 0.3333, 0.216], ["Ga", 0.3333, 0.6667, 0.216], ["Ga", 0.3333, 0.1667, 0.216], ["Ga", 0.5, 0.5, 0.216], ["Ga", 0.6667, 0.8333, 0.216], ["Ga", 0.5, 0.0, 0.216], ["Ga", 0.6667, 0.3333, 0.216], ["Ga", 0.8333, 0.6667, 0.216], ["Ga", 0.8333, 0.1667, 0.216], ["N", 0.1667, 0.6667, 0.2294], ["N", 0.3333, 1.0, 0.2294], ["N", 0.1667, 0.1667, 0.2294], ["N", 0.3333, 0.5, 0.2294], ["N", 0.5, 0.8333, 0.2294], ["N", 0.5, 0.3333, 0.2294], ["N", 0.6667, 0.6667, 0.2294], ["N", 0.8333, 1.0, 0.2294], ["N", 0.6667, 0.1667, 0.2294], ["N", 0.8333, 0.5, 0.2294], ["N", 0.0, 0.8333, 0.2294], ["N", 1.0, 0.3333, 0.2294], ["H", 0.3333, 1.0, 0.2506], ["H", 0.1667, 0.1667, 0.2506], ["H", 0.3333, 0.5, 0.2506], ["H", 0.5, 0.8333, 0.2506], ["H", 0.6667, 0.6667, 0.2506], ["H", 0.6667, 0.1667, 0.2506], ["H", 0.8333, 0.5, 0.2506], ["H", 0.0, 0.8333, 0.2506], ["H", 1.0, 0.3333, 0.2506], ["Pr", 0.87, 0.9627, 0.8636], ["Pr", 0.9124, 0.7314, 0.9163], ["Pr", 0.842, 0.3854, 0.8949], ["O", 0.9756, 0.6984, 0.6778], ["Pr", 0.1384, 0.1731, 0.9098], ["O", 0.6396, 0.7646, 0.8498], ["O", 0.1693, 0.3176, 0.9611], ["Mg", 0.1676, 0.1235, 0.829], ["O", 0.4888, 0.5696, 0.6208], ["O", 0.2292, 0.3637, 0.6811], ["O", 0.8993, 0.1076, 0.671], ["O", 0.6007, 0.0238, 0.6726], ["Mg", 0.9692, 0.7637, 0.8258], ["O", 0.9952, 0.9503, 0.8202], ["Pr", 0.476, 0.586, 0.8822], ["O", 0.3596, 0.1522, 0.8249], ["O", 0.7051, 0.1005, 0.7461], ["Mg", 0.7163, 0.638, 0.8458], ["Pr", 0.9829, 0.9708, 0.7727], ["O", 0.3221, 0.165, 0.622], ["O", 0.7153, 0.4955, 0.9068], ["O", 0.8299, 0.1497, 0.9592], ["Mg", 0.117, 0.3778, 0.8704], ["Pr", 0.5646, 0.953, 0.8859], ["O", 0.2034, 0.0316, 0.6784], ["O", 0.8445, 0.208, 0.6194], ["Pr", 0.4652, 0.1064, 0.651], ["Mg", 0.9138, 0.5408, 0.7039], ["O", 0.8177, 0.6657, 0.6231], ["O", 0.19, 0.8536, 0.6242], ["O", 0.7122, 0.8498, 0.9646], ["Mg", 0.0027, 0.313, 0.948], ["Pr", 0.291, 0.4521, 0.8066], ["O", 0.104, 0.201, 0.8593], ["O", 0.9459, 0.9576, 0.9145], ["O", 0.0185, 0.3022, 0.7243], ["Pr", 0.2215, 0.5408, 0.7108], ["O", 0.0906, 0.4721, 0.7896], ["O", 0.3289, 0.8052, 0.9023], ["O", 0.2012, 0.3521, 0.619], ["O", 0.6175, 0.2909, 0.6197], ["Mg", 0.662, 0.1596, 0.9463], ["O", 0.4242, 0.8833, 0.846], ["O", 0.3974, 0.6622, 0.7871], ["O", 0.9919, 0.437, 0.8565], ["O", 0.4953, 0.4272, 0.789], ["O", 0.6164, 0.7436, 0.6793], ["Mg", 0.6296, 0.3995, 0.8157], ["Mg", 0.6699, 0.4782, 0.9465], ["O", 0.5194, 0.9774, 0.6208], ["Mg", 0.349, 0.9717, 0.822], ["O", 0.1574, 0.7923, 0.8195], ["O", 0.894, 0.3987, 0.6764], ["Mg", 0.3674, 0.2224, 0.7851], ["Pr", 0.7724, 0.4642, 0.6462], ["Pr", 0.8364, 0.8283, 0.6561], ["O", 0.5246, 0.5147, 0.9619], ["O", 0.7557, 0.0535, 0.8357], ["Pr", 0.0342, 0.3455, 0.647], ["Pr", 0.481, 0.2628, 0.8767], ["O", 0.3703, 0.6611, 0.9629], ["Mg", 0.1028, 0.6872, 0.6476], ["Mg", 0.7273, 0.0472, 0.6403], ["O", 0.7951, 0.0827, 0.8988], ["Pr", 0.91, 0.3763, 0.7588], ["O", 0.1189, 0.8841, 0.7526], ["Mg", 0.3554, 0.3613, 0.9488], ["Mg", 0.7906, 0.9735, 0.9331], ["O", 0.8947, 0.7535, 0.8641], ["Mg", 0.1606, 0.0037, 0.6382], ["Pr", 0.4735, 0.7564, 0.6483], ["O", 0.7301, 0.8292, 0.7772], ["O", 0.6661, 0.3192, 0.962], ["Pr", 0.2342, 0.7345, 0.7754], ["O", 0.4421, 0.1867, 0.7509], ["O", 0.7824, 0.6118, 0.8096], ["O", 0.4386, 0.9526, 0.7883], ["O", 0.6016, 0.7794, 0.9111], ["O", 0.6935, 0.8678, 0.6239], ["O", 0.7593, 0.3967, 0.7251], ["Pr", 0.1869, 0.6278, 0.936], ["O", 0.7042, 0.2952, 0.79], ["O", 0.0589, 0.592, 0.7314], ["Pr", 0.3832, 0.3741, 0.6476], ["O", 0.0009, 0.5232, 0.6226], ["O", 0.1791, 0.2029, 0.7897], ["O", 0.5401, 0.4655, 0.8502], ["O", 0.158, 0.8116, 0.9584], ["O", 0.3209, 0.1745, 0.9597], ["O", 0.5508, 0.3339, 0.6748], ["Pr", 0.5797, 0.8635, 0.8112], ["Pr", 0.6503, 0.824, 0.7307], ["O", 0.0707, 0.3715, 0.9097], ["O", 0.9936, 0.9853, 0.6232], ["Pr", 0.336, 0.0012, 0.9334], ["O", 0.5726, 0.1526, 0.9084], ["O", 0.8283, 0.6497, 0.9603], ["O", 0.2832, 0.5386, 0.854], ["O", 0.2661, 0.0791, 0.8938], ["O", 0.9952, 0.4729, 0.9613], ["O", 0.5046, 0.9961, 0.9612], ["Pr", 0.5485, 0.3828, 0.7256], ["Mg", 0.5494, 0.7012, 0.9488], ["O", 0.3724, 0.3738, 0.9076], ["Pr", 0.1902, 0.6954, 0.862], ["Pr", 0.1826, 0.851, 0.7119], ["Pr", 0.0699, 0.1393, 0.7024], ["O", 0.8912, 0.9508, 0.7246], ["O", 0.3391, 0.7688, 0.7279], ["Pr", 0.8405, 0.2787, 0.8255], ["Pr", 0.7677, 0.1847, 0.703], ["Mg", 0.6548, 0.6195, 0.7799], ["O", 0.2353, 0.6478, 0.6681], ["Mg", 0.565, 0.1233, 0.7674], ["O", 0.0277, 0.6195, 0.9006], ["O", 0.6186, 0.6083, 0.7387], ["O", 0.6928, 0.3175, 0.8512]]}, "structure_after_r2scan": {"lattice_angstrom": [[9.567, 5.524, 0.0], [-9.567, 5.524, 0.0], [0.0, 0.0, 48.086]], "sites_fractional": [["Ga", 0.9995, 0.5009, 0.585], ["Ga", 0.1709, 0.837, 0.5854], ["Ga", 0.0, 0.9988, 0.5855], ["Ga", 0.1687, 0.3322, 0.5823], ["Ga", 0.3333, 0.6654, 0.5752], ["Ga", 0.3341, 0.1694, 0.5839], ["Ga", 0.5023, 0.5168, 0.5844], ["Ga", 0.6761, 0.8409, 0.5853], ["Ga", 0.5017, 0.9981, 0.5845], ["Ga", 0.6579, 0.3256, 0.5829], ["Ga", 0.8327, 0.6667, 0.5851], ["Ga", 0.8369, 0.1754, 0.5837], ["N", 0.1663, 0.6687, 0.5706], ["N", 0.3371, 0.0027, 0.5708], ["N", 0.1655, 0.1633, 0.5702], ["N", 0.333, 0.4996, 0.5682], ["N", 0.5041, 0.8322, 0.5703], ["N", 0.4976, 0.3424, 0.5712], ["N", 0.6718, 0.6744, 0.5705], ["N", 0.8382, 0.0068, 0.5709], ["N", 0.6652, 0.1639, 0.5696], ["N", 0.8301, 0.497, 0.5715], ["N", 0.0014, 0.8313, 0.5712], ["N", 0.0047, 0.3397, 0.57], ["Ga", 0.164, 0.667, 0.5291], ["Ga", 0.3339, 0.0005, 0.5301], ["Ga", 0.166, 0.1651, 0.5298], ["Ga", 0.3334, 0.4978, 0.5281], ["Ga", 0.5033, 0.8357, 0.529], ["Ga", 0.4993, 0.3346, 0.5301], ["Ga", 0.6678, 0.668, 0.53], ["Ga", 0.8348, 0.0013, 0.5302], ["Ga", 0.6667, 0.1662, 0.5295], ["Ga", 0.8326, 0.4998, 0.5304], ["Ga", 0.9998, 0.8332, 0.5305], ["Ga", 0.0004, 0.3342, 0.5297], ["N", 0.0, 0.5, 0.5162], ["N", 0.1667, 0.8333, 0.5162], ["N", 0.0, 0.0, 0.5162], ["N", 0.1667, 0.3333, 0.5162], ["N", 0.3333, 0.6667, 0.5162], ["N", 0.3333, 0.1667, 0.5162], ["N", 0.5, 0.5, 0.5162], ["N", 0.6667, 0.8333, 0.5162], ["N", 0.5, 0.0, 0.5162], ["N", 0.6667, 0.3333, 0.5162], ["N", 0.8333, 0.6667, 0.5162], ["N", 0.8333, 0.1667, 0.5162], ["Ga", 0.0, 0.5, 0.4755], ["Ga", 0.1667, 0.8333, 0.4755], ["Ga", 0.0, 0.0, 0.4755], ["Ga", 0.1667, 0.3333, 0.4755], ["Ga", 0.3333, 0.6667, 0.4755], ["Ga", 0.3333, 0.1667, 0.4755], ["Ga", 0.5, 0.5, 0.4755], ["Ga", 0.6667, 0.8333, 0.4755], ["Ga", 0.5, 0.0, 0.4755], ["Ga", 0.6667, 0.3333, 0.4755], ["Ga", 0.8333, 0.6667, 0.4755], ["Ga", 0.8333, 0.1667, 0.4755], ["N", 0.1667, 0.6667, 0.4622], ["N", 0.3333, 1.0, 0.4622], ["N", 0.1667, 0.1667, 0.4622], ["N", 0.3333, 0.5, 0.4622], ["N", 0.5, 0.8333, 0.4622], ["N", 0.5, 0.3333, 0.4622], ["N", 0.6667, 0.6667, 0.4622], ["N", 0.8333, 1.0, 0.4622], ["N", 0.6667, 0.1667, 0.4622], ["N", 0.8333, 0.5, 0.4622], ["N", 0.0, 0.8333, 0.4622], ["N", 1.0, 0.3333, 0.4622], ["Ga", 0.1667, 0.6667, 0.4215], ["Ga", 0.3333, 1.0, 0.4215], ["Ga", 0.1667, 0.1667, 0.4215], ["Ga", 0.3333, 0.5, 0.4215], ["Ga", 0.5, 0.8333, 0.4215], ["Ga", 0.5, 0.3333, 0.4215], ["Ga", 0.6667, 0.6667, 0.4215], ["Ga", 0.8333, 1.0, 0.4215], ["Ga", 0.6667, 0.1667, 0.4215], ["Ga", 0.8333, 0.5, 0.4215], ["Ga", 0.0, 0.8333, 0.4215], ["Ga", 1.0, 0.3333, 0.4215], ["N", 0.0, 0.5, 0.4081], ["N", 0.1667, 0.8333, 0.4081], ["N", 0.0, 0.0, 0.4081], ["N", 0.1667, 0.3333, 0.4081], ["N", 0.3333, 0.6667, 0.4081], ["N", 0.3333, 0.1667, 0.4081], ["N", 0.5, 0.5, 0.4081], ["N", 0.6667, 0.8333, 0.4081], ["N", 0.5, 0.0, 0.4081], ["N", 0.6667, 0.3333, 0.4081], ["N", 0.8333, 0.6667, 0.4081], ["N", 0.8333, 0.1667, 0.4081], ["Ga", 0.0, 0.5, 0.3674], ["Ga", 0.1667, 0.8333, 0.3674], ["Ga", 0.0, 0.0, 0.3674], ["Ga", 0.1667, 0.3333, 0.3674], ["Ga", 0.3333, 0.6667, 0.3674], ["Ga", 0.3333, 0.1667, 0.3674], ["Ga", 0.5, 0.5, 0.3674], ["Ga", 0.6667, 0.8333, 0.3674], ["Ga", 0.5, 0.0, 0.3674], ["Ga", 0.6667, 0.3333, 0.3674], ["Ga", 0.8333, 0.6667, 0.3674], ["Ga", 0.8333, 0.1667, 0.3674], ["N", 0.1667, 0.6667, 0.3541], ["N", 0.3333, 1.0, 0.3541], ["N", 0.1667, 0.1667, 0.3541], ["N", 0.3333, 0.5, 0.3541], ["N", 0.5, 0.8333, 0.3541], ["N", 0.5, 0.3333, 0.3541], ["N", 0.6667, 0.6667, 0.3541], ["N", 0.8333, 1.0, 0.3541], ["N", 0.6667, 0.1667, 0.3541], ["N", 0.8333, 0.5, 0.3541], ["N", 0.0, 0.8333, 0.3541], ["N", 1.0, 0.3333, 0.3541], ["H", 0.3333, 1.0, 0.3329], ["H", 0.1667, 0.1667, 0.3329], ["H", 0.3333, 0.5, 0.3329], ["H", 0.5, 0.8333, 0.3329], ["H", 0.6667, 0.6667, 0.3329], ["H", 0.6667, 0.1667, 0.3329], ["H", 0.8333, 0.5, 0.3329], ["H", 0.0, 0.8333, 0.3329], ["H", 1.0, 0.3333, 0.3329], ["Ga", 0.9952, 0.4945, 0.9997], ["Ga", 0.166, 0.8277, 0.9978], ["Ga", 0.001, 0.9975, 0.0069], ["Ga", 0.1644, 0.3278, 0.9997], ["Ga", 0.336, 0.6619, 0.9996], ["Ga", 0.335, 0.1657, 0.9984], ["Ga", 0.5048, 0.5022, 0.0011], ["Ga", 0.6724, 0.8347, 0.0002], ["Ga", 0.4975, 0.9925, 0.9995], ["Ga", 0.6676, 0.3291, 0.0004], ["Ga", 0.8318, 0.6635, 0.9969], ["Ga", 0.8296, 0.1604, 0.9985], ["N", 0.167, 0.6627, 0.0124], ["N", 0.3306, 0.9968, 0.0122], ["N", 0.1687, 0.1642, 0.0137], ["N", 0.3322, 0.4934, 0.0134], ["N", 0.5016, 0.8294, 0.0135], ["N", 0.4998, 0.3313, 0.0132], ["N", 0.6708, 0.6673, 0.0137], ["N", 0.8364, 0.0015, 0.0141], ["N", 0.6659, 0.1607, 0.0133], ["N", 0.8328, 0.4996, 0.0133], ["N", 0.9995, 0.8287, 0.0122], ["N", 0.9973, 0.3267, 0.0128], ["Ga", 0.1669, 0.666, 0.0532], ["Ga", 0.333, 0.9997, 0.053], ["Ga", 0.169, 0.1684, 0.0545], ["Ga", 0.3333, 0.4995, 0.0538], ["Ga", 0.4999, 0.8329, 0.0537], ["Ga", 0.5001, 0.333, 0.0536], ["Ga", 0.6677, 0.6668, 0.0538], ["Ga", 0.832, 0.0007, 0.0548], ["Ga", 0.6665, 0.1659, 0.0536], ["Ga", 0.8332, 0.5002, 0.0535], ["Ga", 0.9997, 0.83, 0.0539], ["Ga", 0.9993, 0.3324, 0.0534], ["N", 0.0, 0.5, 0.0673], ["N", 0.1667, 0.8333, 0.0673], ["N", 0.0, 0.0, 0.0673], ["N", 0.1667, 0.3333, 0.0673], ["N", 0.3333, 0.6667, 0.0673], ["N", 0.3333, 0.1667, 0.0673], ["N", 0.5, 0.5, 0.0673], ["N", 0.6667, 0.8333, 0.0673], ["N", 0.5, 0.0, 0.0673], ["N", 0.6667, 0.3333, 0.0673], ["N", 0.8333, 0.6667, 0.0673], ["N", 0.8333, 0.1667, 0.0673], ["Ga", 0.0, 0.5, 0.108], ["Ga", 0.1667, 0.8333, 0.108], ["Ga", 0.0, 0.0, 0.108], ["Ga", 0.1667, 0.3333, 0.108], ["Ga", 0.3333, 0.6667, 0.108], ["Ga", 0.3333, 0.1667, 0.108], ["Ga", 0.5, 0.5, 0.108], ["Ga", 0.6667, 0.8333, 0.108], ["Ga", 0.5, 0.0, 0.108], ["Ga", 0.6667, 0.3333, 0.108], ["Ga", 0.8333, 0.6667, 0.108], ["Ga", 0.8333, 0.1667, 0.108], ["N", 0.1667, 0.6667, 0.1213], ["N", 0.3333, 1.0, 0.1213], ["N", 0.1667, 0.1667, 0.1213], ["N", 0.3333, 0.5, 0.1213], ["N", 0.5, 0.8333, 0.1213], ["N", 0.5, 0.3333, 0.1213], ["N", 0.6667, 0.6667, 0.1213], ["N", 0.8333, 1.0, 0.1213], ["N", 0.6667, 0.1667, 0.1213], ["N", 0.8333, 0.5, 0.1213], ["N", 0.0, 0.8333, 0.1213], ["N", 1.0, 0.3333, 0.1213], ["Ga", 0.1667, 0.6667, 0.162], ["Ga", 0.3333, 1.0, 0.162], ["Ga", 0.1667, 0.1667, 0.162], ["Ga", 0.3333, 0.5, 0.162], ["Ga", 0.5, 0.8333, 0.162], ["Ga", 0.5, 0.3333, 0.162], ["Ga", 0.6667, 0.6667, 0.162], ["Ga", 0.8333, 1.0, 0.162], ["Ga", 0.6667, 0.1667, 0.162], ["Ga", 0.8333, 0.5, 0.162], ["Ga", 0.0, 0.8333, 0.162], ["Ga", 1.0, 0.3333, 0.162], ["N", 0.0, 0.5, 0.1753], ["N", 0.1667, 0.8333, 0.1753], ["N", 0.0, 0.0, 0.1753], ["N", 0.1667, 0.3333, 0.1753], ["N", 0.3333, 0.6667, 0.1753], ["N", 0.3333, 0.1667, 0.1753], ["N", 0.5, 0.5, 0.1753], ["N", 0.6667, 0.8333, 0.1753], ["N", 0.5, 0.0, 0.1753], ["N", 0.6667, 0.3333, 0.1753], ["N", 0.8333, 0.6667, 0.1753], ["N", 0.8333, 0.1667, 0.1753], ["Ga", 0.0, 0.5, 0.216], ["Ga", 0.1667, 0.8333, 0.216], ["Ga", 0.0, 0.0, 0.216], ["Ga", 0.1667, 0.3333, 0.216], ["Ga", 0.3333, 0.6667, 0.216], ["Ga", 0.3333, 0.1667, 0.216], ["Ga", 0.5, 0.5, 0.216], ["Ga", 0.6667, 0.8333, 0.216], ["Ga", 0.5, 0.0, 0.216], ["Ga", 0.6667, 0.3333, 0.216], ["Ga", 0.8333, 0.6667, 0.216], ["Ga", 0.8333, 0.1667, 0.216], ["N", 0.1667, 0.6667, 0.2294], ["N", 0.3333, 1.0, 0.2294], ["N", 0.1667, 0.1667, 0.2294], ["N", 0.3333, 0.5, 0.2294], ["N", 0.5, 0.8333, 0.2294], ["N", 0.5, 0.3333, 0.2294], ["N", 0.6667, 0.6667, 0.2294], ["N", 0.8333, 1.0, 0.2294], ["N", 0.6667, 0.1667, 0.2294], ["N", 0.8333, 0.5, 0.2294], ["N", 0.0, 0.8333, 0.2294], ["N", 1.0, 0.3333, 0.2294], ["H", 0.3333, 1.0, 0.2506], ["H", 0.1667, 0.1667, 0.2506], ["H", 0.3333, 0.5, 0.2506], ["H", 0.5, 0.8333, 0.2506], ["H", 0.6667, 0.6667, 0.2506], ["H", 0.6667, 0.1667, 0.2506], ["H", 0.8333, 0.5, 0.2506], ["H", 0.0, 0.8333, 0.2506], ["H", 1.0, 0.3333, 0.2506], ["Pr", 0.8538, 0.9667, 0.8614], ["Pr", 0.8808, 0.7211, 0.912], ["Pr", 0.8283, 0.3721, 0.895], ["O", 0.9856, 0.7076, 0.677], ["Pr", 0.1251, 0.1723, 0.9085], ["O", 0.6169, 0.7757, 0.8496], ["O", 0.156, 0.3044, 0.9611], ["Mg", 0.1436, 0.1172, 0.8265], ["O", 0.4835, 0.5706, 0.6207], ["O", 0.2405, 0.3551, 0.6833], ["O", 0.9238, 0.1087, 0.6701], ["O", 0.6126, 0.0225, 0.6738], ["Mg", 0.9403, 0.7583, 0.822], ["O", 0.97, 0.9463, 0.8179], ["Pr", 0.4517, 0.5902, 0.881], ["O", 0.3298, 0.1448, 0.819], ["O", 0.7124, 0.15, 0.749], ["Mg", 0.6877, 0.6458, 0.8428], ["Pr", 0.9372, 0.9852, 0.7718], ["O", 0.3275, 0.1618, 0.6226], ["O", 0.6898, 0.4815, 0.907], ["O", 0.8222, 0.1492, 0.9589], ["Mg", 0.0944, 0.3725, 0.87], ["Pr", 0.5432, 0.9551, 0.8843], ["O", 0.239, 0.0278, 0.6772], ["O", 0.8498, 0.2102, 0.621], ["Pr", 0.4762, 0.1103, 0.6531], ["Mg", 0.9286, 0.5552, 0.7041], ["O", 0.8089, 0.6519, 0.6234], ["O", 0.1882, 0.8428, 0.6236], ["O", 0.6996, 0.8484, 0.9633], ["Mg", 0.9961, 0.313, 0.9481], ["Pr", 0.2597, 0.4395, 0.8081], ["O", 0.0892, 0.1975, 0.859], ["O", 0.928, 0.954, 0.9115], ["O", 0.0317, 0.3125, 0.7245], ["Pr", 0.2315, 0.5372, 0.7123], ["O", 0.0731, 0.4763, 0.7905], ["O", 0.3119, 0.8064, 0.9013], ["O", 0.1974, 0.3439, 0.6195], ["O", 0.62, 0.2878, 0.6202], ["Mg", 0.6522, 0.1575, 0.9469], ["O", 0.4026, 0.8842, 0.844], ["O", 0.3876, 0.654, 0.7888], ["O", 0.9732, 0.4361, 0.856], ["O", 0.4512, 0.4191, 0.7881], ["O", 0.6209, 0.7484, 0.679], ["Mg", 0.5897, 0.4037, 0.8129], ["Mg", 0.6626, 0.4768, 0.9474], ["O", 0.5079, 0.9672, 0.6218], ["Mg", 0.3243, 0.9685, 0.8192], ["O", 0.1323, 0.7819, 0.8165], ["O", 0.8948, 0.3945, 0.6798], ["Mg", 0.3288, 0.2169, 0.7806], ["Pr", 0.7795, 0.4555, 0.647], ["Pr", 0.8369, 0.8194, 0.6554], ["O", 0.5169, 0.5147, 0.9621], ["O", 0.757, 0.062, 0.8296], ["Pr", 0.0437, 0.3464, 0.6501], ["Pr", 0.4818, 0.2849, 0.8816], ["O", 0.3511, 0.6509, 0.9619], ["Mg", 0.1094, 0.6828, 0.648], ["Mg", 0.747, 0.0477, 0.6427], ["O", 0.7815, 0.0901, 0.8964], ["Pr", 0.8868, 0.3907, 0.7589], ["O", 0.0862, 0.94, 0.7417], ["Mg", 0.3455, 0.362, 0.9487], ["Mg", 0.7728, 0.9698, 0.9306], ["O", 0.8672, 0.7488, 0.8615], ["Mg", 0.1682, 0.9959, 0.6384], ["Pr", 0.4763, 0.7582, 0.6477], ["O", 0.6892, 0.8275, 0.7732], ["O", 0.6633, 0.3201, 0.9628], ["Pr", 0.2273, 0.7177, 0.7762], ["O", 0.4221, 0.19, 0.7477], ["O", 0.7409, 0.6162, 0.8062], ["O", 0.422, 0.9522, 0.7858], ["O", 0.5834, 0.7836, 0.9101], ["O", 0.6982, 0.8686, 0.6237], ["O", 0.7697, 0.4551, 0.7276], ["Pr", 0.1687, 0.6338, 0.9354], ["O", 0.6819, 0.3132, 0.7903], ["O", 0.0765, 0.6136, 0.7322], ["Pr", 0.3839, 0.3702, 0.6471], ["O", 0.0032, 0.5165, 0.6235], ["O", 0.1422, 0.2028, 0.7883], ["O", 0.5189, 0.4685, 0.8497], ["O", 0.1596, 0.8151, 0.9594], ["O", 0.3226, 0.1781, 0.9601], ["O", 0.5574, 0.3431, 0.6742], ["Pr", 0.5627, 0.8728, 0.8103], ["Pr", 0.6031, 0.8181, 0.7274], ["O", 0.056, 0.3713, 0.9096], ["O", 0.9994, 0.9762, 0.6234], ["Pr", 0.3287, 0.0032, 0.9333], ["O", 0.5586, 0.149, 0.9101], ["O", 0.8244, 0.6511, 0.9591], ["O", 0.2584, 0.5371, 0.8542], ["O", 0.2654, 0.0908, 0.8948], ["O", 0.9904, 0.4713, 0.9622], ["O", 0.4963, 0.9946, 0.9617], ["Pr", 0.545, 0.3926, 0.7233], ["Mg", 0.5338, 0.7, 0.9478], ["O", 0.3604, 0.3858, 0.908], ["Pr", 0.1673, 0.6922, 0.8605], ["Pr", 0.1947, 0.8665, 0.7133], ["Pr", 0.0795, 0.1356, 0.7068], ["O", 0.8516, 0.9997, 0.7238], ["O", 0.3612, 0.779, 0.7272], ["Pr", 0.813, 0.2855, 0.8251], ["Pr", 0.7924, 0.1691, 0.7052], ["Mg", 0.5884, 0.6161, 0.7776], ["O", 0.234, 0.6251, 0.6673], ["Mg", 0.5481, 0.1375, 0.7677], ["O", 0.0093, 0.6207, 0.8997], ["O", 0.5313, 0.5882, 0.7357], ["O", 0.6704, 0.3004, 0.8554]]}, "definitions": "The barrier for holes is the channel's valence edge less the insulator's, and that for electrons is the insulator's conduction edge less the channel's. By our own rule, the glass's valence edge passes over one filled level for every 20 anions, which in oxides usually puts it 0.2 to 0.7 eV under the highest, and with nitrogen can put it further. Its conduction edge passes over up to as many empty levels that are spread over fewer than ten atoms.", "run_times": ["r²SCAN and HSE06 on the channel's crystal in our DFT code (4 atoms): 11 s on 16 vCPUs (Intel Xeon).", "melt, quench and vibrations of the glass with PET-MAD, 6 runs (99 atoms): 1,389 to 1,573 s each on 4 vCPUs (AMD EPYC).", "r²SCAN relaxation of the glass in our DFT code, 6 runs (99 atoms): 199 to 1,887 s each on 16 vCPUs (Intel Xeon).", "levels of the glass in our DFT code, once with HSE06 and twice with dielectric-dependent PBE0, 6 runs (99 atoms): 348 to 487 s each on 16 vCPUs (Intel Xeon).", "melt and quench of the insulator on the channel with PET-MAD, 10 runs (285 atoms): 791 to 1,974 s each on 16 vCPUs (AMD EPYC, Intel Xeon).", "r²SCAN relaxation of the stack in our DFT code, 10 runs (375 atoms): 391 to 1,023 s each on 16 vCPUs (AMD EPYC, Intel Xeon)."]}